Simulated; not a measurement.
{"title": "Diffusion of Li through ScAl, by Al vacancies", "series": ["Guests in ScAl, on the Al site", "Li in intermetallic compounds, on a host atom's site"], "method": "Plane-wave PAW DFT in our DFT code, in a neutral periodic cell of the ideal crystal, of fixed size, at 0 K, with no zero-point energy or spin–orbit coupling. The learned potential PET-OMat-S 1.0 proposed starting structures, and gives none of the values. r²SCAN relaxed them with quicker settings: a 2×2×2 k-mesh, a smearing of 0.2 eV, coarser grids, larger cores for a host's late metals, and plane waves that fade out around 390 eV. r²SCAN's energies are single points at those structures, on a 5×5×5 mesh (interpolated from a coarser one) with that cutoff at 390 eV and a search for lower electronic and magnetic states, and are extrapolated from a smearing of 0.1 eV to none. PBEsol, RPBE and optB86b-vdW gave single points on the coarse mesh, with spin only where r²SCAN has moments and with those structures stretched to each one's own lattice, and take r²SCAN's correction for the mesh.", "search": "The potential found 13 forms and tried 70 paths between them. r²SCAN then made 13 relaxations, screened the saddles that could matter by single points, and made 6 climbing-image elastic bands, from bent starts. No saddle's vibrations were calculated. The search allows one vacancy, within 6.1 Å of the guest, and at most one host atom on a wrong site, so it leaves out clusters of vacancies. This is diffusion through the perfect lattice, while in a real film grain boundaries are often much faster.", "definitions": "The migration barrier is the highest saddle of the lowest path found on which the guest can travel without end, over the defect's lowest form. The pair has to travel as a whole, so the vacancy must also get round the guest, or leave it and come back. A binding energy is positive where the two attract. The activation energies are the highest saddle over the lone guest on its site, with and without the cost of making the vacancy, and hold at low temperature while few guests are paired. But where a vacancy costs less than the binding energy, most guests on these sites are paired in equilibrium, so the one with equilibrium vacancies counts from the pair, and equals the migration barrier. Clusters aren't allowed for. A guest that prefers another sort of site has to pay that difference too. A removed host atom goes to a reservoir at either of two limits. Each is where the host meets that pure element (hexagonal close-packed Sc; face-centred cubic Al) or, if that comes first, where the other element's vacancies cost nothing. Each method has its own limits, which are named as in r²SCAN. These are outer bounds, which ignore antisites, the host's other compounds and any that the guest would form. A relaxation volume is by how much the defect would swell a free crystal, and directions are on the conventional cell's three axes.", "known_errors": "Against measurements, the main method's activation energies with equilibrium vacancies, taken at a pure element's chemical potential or midway between the two and not at these records' narrower limits, were 51% off on average (2.25 eV, and at worst 101% too high, for Mo in MoSi₂) for 10 cases in TiC, ZrC, NbC, NiAl, MoSi₂, TiSi₂, CoSi₂ and TiN, and 9 were too high. That misses our mark for the values. The other functionals erred alike. The cell's size and the search's limits explain a part. The rest, which wasn't tested, is probably that real samples are off stoichiometry, and diffuse by clusters of defects or along boundaries. So diffusion in a real film may be many decades faster. The barrier wasn't checked apart from the other terms. In tests, a final mesh 1.6 times as dense moved 9 barriers by 0.01 eV on average (0.4% of their size, and 0.03 eV at most), and 21 vacancies' formation energies by 0.03 eV on average (1.4% of their size, and 0.13 eV at most). Cells of twice the size moved 14 barriers by 0.09 eV on average (3.0% of their size, and 0.39 eV at most), and 12 vacancies' formation energies by 0.07 eV on average (2.3% of their size, and 0.29 eV at most). VASP in our DFT code's place moved 7 barriers by 0.01 eV on average (0.3% of their size, and 0.02 eV at most), and 4 vacancies' formation energies by 0.01 eV on average (0.3% of their size, and 0.02 eV at most). The search can miss a lower path or form. Of 53 routes that a test searched again, twice as hard and with other potentials, 4 ended with a saddle or a resting form over 0.1 eV lower, and 2 with one that much higher, by up to 23% of the barrier. Binding energies are less sure in proportion. The denser mesh moved 7 of them by 0.03 eV on average (9% of their size, and 0.06 eV at most), and the larger cells moved 10 by 0.04 eV (10%, and 0.14 eV at most).", "doubts": ["Some of these results are doubtful; see the notes after them."], "host": {"name": "ScAl", "structure": "CsCl type", "space_group": "Pm-3m (221)", "r²SCAN lattice constants, Å": [3.371, 3.371, 3.371], "r²SCAN bulk modulus, GPa": 81, "supercell": "108 sites, at least 14.3 Å from their images", "formation energy, eV per atom": {"r²SCAN": -0.49, "PBEsol": -0.47, "RPBE": -0.43, "optB86b-vdW": -0.48}, "r²SCAN mean Bader charges, e": {"Sc": 1.28, "Al": -1.28}, "r²SCAN chemical potentials, in eV from the pure elements'": {"Sc-rich": {"Sc": 0.0, "Al": -0.98}, "Al-rich": {"Sc": -0.98, "Al": 0.0}}}, "values": {"migration barrier, eV": {"r²SCAN": 2.9, "PBEsol": 2.71, "RPBE": 2.55, "optB86b-vdW": 2.63}, "vacancy's formation energy, eV": {"against pure Al": {"r²SCAN": 1.44, "PBEsol": 1.51, "RPBE": 1.24, "optB86b-vdW": 1.44}, "Sc-rich": {"r²SCAN": 0.45, "PBEsol": 0.58, "RPBE": 0.38, "optB86b-vdW": 0.49}, "Al-rich": {"r²SCAN": 1.44, "PBEsol": 1.51, "RPBE": 1.24, "optB86b-vdW": 1.44}}, "activation energy with equilibrium vacancies, eV": {"Sc-rich": {"r²SCAN": 3.43, "PBEsol": 3.38, "RPBE": 2.99, "optB86b-vdW": 3.2}, "Al-rich": {"r²SCAN": 4.42, "PBEsol": 4.31, "RPBE": 3.85, "optB86b-vdW": 4.15}}, "binding energy of the lowest pair, eV": {"r²SCAN": -0.09, "PBEsol": -0.08, "RPBE": -0.06, "optB86b-vdW": -0.08}, "activation energy at a fixed concentration of vacancies, eV": {"r²SCAN": 2.98, "PBEsol": 2.8, "RPBE": 2.61, "optB86b-vdW": 2.71}, "r²SCAN binding energy of a pair 5.84 Å apart, eV": -0.09, "the path's highest hop that moves the guest": {"in which": "the guest moves 3.55 Å", "its top over the lowest pair, eV": {"r²SCAN": 1.91, "PBEsol": 1.79, "RPBE": 1.78, "optB86b-vdW": 1.8}}, "directions": "That barrier is for travel in all three dimensions.", "agreement": "r²SCAN, PBEsol, RPBE and optB86b-vdW put the migration barrier from 2.55 to 2.90 eV, a spread of 12% of r²SCAN's value."}, "rates": {"about": "Each is log₁₀ of a rate in s⁻¹, as ν exp(−E/kT) with that functional's energy. ν is 6.6 THz, the frequency in a sine-shaped well of the limiting hop's r²SCAN height, length and mass. That leaves out the entropy and the number of equivalent hops, which can add two or more decades, and an error of 0.1 eV is 0.75 decades at 400 °C.", "one pair's passages over the highest saddle": {"100 °C": {"r²SCAN": -26.3, "PBEsol": -23.8, "RPBE": -21.7, "optB86b-vdW": -22.6}, "400 °C": {"r²SCAN": -8.9, "PBEsol": -7.5, "RPBE": -6.3, "optB86b-vdW": -6.8}, "800 °C": {"r²SCAN": -0.8, "PBEsol": 0.1, "RPBE": 0.8, "optB86b-vdW": 0.5}}}, "the lowest form, in r²SCAN": {"form": "The guest is on a site of Al, 0.03 Å from its centre. Empty site: Al (5.8 Å from the guest).", "guest's nearest atoms' distances, Å": {"Sc": [2.88, 2.88, 2.89, 2.93, 2.93, 2.93, 2.95, 3.0], "Al": [3.32, 3.32, 3.32, 3.35, 3.35, 3.35]}, "guest's Bader charge, e": 0.82, "guest's Bader volume, Å³": 3.5, "guest's moment, μB": 0.0, "relaxation volume, Å³": 0.0, "atoms around the guest (x y z from it, Å)": "Sc 1.65 1.69 1.65; Sc -1.69 -1.65 1.65; Sc 1.65 -1.65 -1.69; Sc -1.70 1.70 1.66; Sc 1.66 1.70 -1.70; Sc -1.70 -1.66 -1.70; Sc -1.70 1.70 -1.70; Sc 1.73 -1.73 1.73; Al 0.00 0.00 3.32; Al 3.32 0.00 0.00; Al 0.00 -3.32 0.00; Al -0.01 3.35 -0.02; Al -0.02 0.01 -3.35; Al -3.35 0.02 -0.01"}, "the highest saddle, in r²SCAN": {"on a hop in which": "an atom of Al moves 3.4 Å", "that atom's nearest atoms' distances, Å": {"Sc": [2.64, 2.64, 2.67, 2.67]}, "guest's nearest atoms' distances, Å": {"Sc": [2.86, 2.86, 2.91, 2.91, 2.95, 2.96, 2.96, 2.96], "Al": [3.16, 3.23, 3.39, 3.42, 3.42]}, "guest's Bader charge, e": 0.82, "guest's Bader volume, Å³": 3.6, "guest's moment, μB": 0.0, "relaxation volume, Å³": 10.9, "atoms around the guest (x y z from it, Å)": "Sc -1.58 1.63 -1.75; Sc -1.58 1.63 1.75; Sc 1.81 1.59 -1.63; Sc 1.81 1.58 1.63; Sc -1.61 -1.57 -1.92; Sc -1.61 -1.56 1.92; Sc 1.61 -1.86 1.63; Sc 1.61 -1.86 -1.63; Al -3.16 -0.04 0.00; Al 0.08 3.23 0.00; Al 3.38 -0.24 0.00; Al 0.23 -0.02 -3.41; Al 0.23 -0.02 3.41"}, "path": {"about": "Energies here are r²SCAN's with the quicker settings, over form A, which is the lowest with the final ones. These hops can be repeated without end, and each round advances the guest by 1.95 Å along [1 -1 -1] on average.", "forms": {"A": {"energy, eV": 0.0, "form": "The guest is on a site of Al, 0.03 Å from its centre. Empty site: Al (5.8 Å from the guest)."}, "B": {"energy, eV": 0.06, "form": "The guest is on a site of Al, 0.02 Å from its centre. Empty site: Al (4.7 Å from the guest)."}, "C": {"energy, eV": 0.31, "form": "The guest is on a site of Al, 0.09 Å from its centre. Empty site: Al (3.5 Å from the guest)."}}, "hops": [{"from": "A", "to": "B", "in which": "an atom of Al moves 3.39 Å", "top, eV": 2.67}, {"from": "B", "to": "C", "in which": "an atom of Al moves 3.4 Å", "top, eV": 2.87}, {"from": "C", "to": "C", "in which": "the guest moves 3.55 Å", "top, eV": 1.9}, {"from": "C", "to": "B", "in which": "an atom of Al moves 3.4 Å", "top, eV": 2.87}, {"from": "B", "to": "A", "in which": "an atom of Al moves 3.39 Å", "top, eV": 2.67}]}, "notes_on_the_results": {"doubts": ["With the highest saddle the whole cell distorts (its far half by 0.10 Å), so that energy may depend much on the cell's size.", "A host atom's hop limits the path, and atoms can take wrong sites well under its top. Cycles with two host atoms on wrong sites weren't tried, so the barrier is an upper bound."]}, "run_times": ["r²SCAN relaxation of the perfect supercell, in our DFT code (108 atoms): 83 s on 16 vCPUs (AMD EPYC).", "r²SCAN single points at the full cutoff, on the fine mesh with a search for lower electronic states, and on the coarse mesh, in our DFT code, 9 runs (107 to 108 atoms): 26 to 52 s each on one H100.", "single points in PBEsol, RPBE, optB86b-vdW, in our DFT code, 4 runs (107 to 108 atoms): 11 to 57 s each on one H100.", "relaxations of a reference crystal or molecule in each functional, in our DFT code, 8 runs (1 to 2 atoms): 5 to 22 s each on 8 vCPUs (AMD EPYC, Intel Xeon).", "a search for forms and paths with the learned potential PET-OMat-S 1.0, which only proposes structures (107 atoms): 555 s on 8 vCPUs (AMD EPYC).", "a stretch of the search for the lowest path, which is many r²SCAN relaxations and elastic bands, in our DFT code (107 atoms): 149 s on one H100.", "a search for single sites' forms with the learned potential PET-OMat-S 1.0, which only proposes structures, 2 runs (107 to 108 atoms): 44 to 127 s each on 4 vCPUs (AMD EPYC, Intel Xeon).", "r²SCAN relaxations of one site, in our DFT code, 2 runs (107 to 108 atoms): 57 to 117 s each on 8 vCPUs (AMD EPYC)."]}